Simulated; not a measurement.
{"formula": "C16H12MnN2O4", "space_group": "P-1", "property": "band gap and magnetic moments under pressure", "method": {"name": "r²SCAN+rVV10, from cells of slightly less and more volume with the shape and atoms relaxed, at 0 K", "program": "dft", "known_error": "In our tests of r²SCAN on nine mostly stiff crystals without moments, the gap's dE/d ln V was on average 1.0 eV from the measured one and its dE/dP 7 meV per GPa, though a soft crystal's error per GPa can be many times that, and those tests say nothing of a magnet's slopes."}, "notes": ["Its molecules, chains or layers are only weakly bound to one another, so the modulus, and any slope per GPa, is rough.", "The remaining notes are on the crystal's structure and ground state.", "Without a U, the gap in r²SCAN+rVV10 of a compound with moments on an open d shell can be several times too narrow.", "r²SCAN+rVV10 can choose the wrong magnetic order, or give one to a crystal that really has none."], "values": {"gap_slope_with_pressure_meV_per_GPa": -152, "gap_slope_with_log_volume_eV": 3.06, "least_direct_gap_slope_with_log_volume_eV": 3.02, "log_moment_slope_with_log_volume": -0.02, "hydrostatic_bulk_modulus_GPa": 20.1}, "structure": {"cell": {"a": 4.914, "b": 7.838, "c": 9.495, "alpha": 69.05, "beta": 79.76, "gamma": 74.23}, "sites": [["N", "2i", 0.0412, 0.8127, 0.8503], ["H", "2i", 0.0746, 0.5218, 0.5915], ["H", "2i", 0.136, 0.7397, 0.3512], ["H", "2i", 0.2514, 0.5176, 0.1716], ["H", "2i", 0.2754, 0.3137, 0.0172], ["H", "2i", 0.3557, 0.9262, 0.7035], ["H", "2i", 0.3944, 0.1827, 0.5214], ["Mn", "1a", 0, 0, 0], ["C", "2i", 0.059, 0.607, 0.6619], ["C", "2i", 0.1216, 0.415, 0.2068], ["C", "2i", 0.1286, 0.3068, 0.1175], ["C", "2i", 0.2203, 0.8297, 0.7248], ["C", "2i", 0.2317, 0.7355, 0.623], ["C", "2i", 0.3385, 0.7696, 0.3529], ["C", "2i", 0.4111, 0.7751, 0.4806], ["C", "2i", 0.5027, 0.8167, 0.2027], ["O", "2i", 0.2487, 0.1601, 0.8092], ["O", "2i", 0.3783, 0.8282, 0.0924]], "relaxed_in": "r²SCAN+rVV10", "starting_structure": "a measured one from the Crystallography Open Database"}, "ground_state": {"method": "r²SCAN+rVV10", "program": "dft", "energy_above_hull_meV_per_atom": 219, "band_gap_eV": 1.16, "magnetic_order": "antiferromagnetic"}, "notes_on_the_results": {"notes": ["With 2% less and more volume (steps of 0.02 in ln V), and the shape and atoms relaxed, in the same magnetic order, the pressure changes by +0.43 and −0.37 GPa, which is a bulk modulus of 20.1 GPa. Each 1% of volume changes a by 0.12%, b by 0.62% and c by −0.01%, and the angles too.", "The r²SCAN+rVV10 gap changes by −63 meV when squeezed and by +60 meV when stretched, so dE/d ln V is 3.06 eV and dE/dP is −152.2 meV per GPa.", "The least direct gap changes by −62 meV when squeezed and by +59 meV when stretched, so its dE/d ln V is 3.02 eV and its dE/dP is −150.2 meV per GPa.", "The integral of the spin density's size, which is 0.14 μB per atom, changes by +0.04% when squeezed and by −0.03% when stretched, so d ln m/d ln V is −0.02.", "The remaining notes are on the crystal's structure and ground state.", "Its volume ends 5% smaller than in the measured structure from which it began. The calculation leaves out thermal and zero-point expansion."]}, "run_times": {"this_property": ["r²SCAN+rVV10 relaxation in a fixed cell, 11 runs (70 atoms, 72 k-points, spin-polarised): from 86 s (4 steps) to 3.4 min (11 steps) on 16 vCPUs (AMD EPYC), summing to 26 min.", "r²SCAN+rVV10 single point with band energies, 3 runs (70 atoms, 72 k-points, bands at 66 k-points, spin-polarised): 76 to 94 s each on 16 vCPUs (AMD EPYC), summing to 4.3 min.", "Together these used 8.0 vCPU-hours."]}}